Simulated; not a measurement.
{"formula": "Ba2SrCa3Te6", "space_group": "C2/m", "property": "Seebeck coefficient against doping and temperature", "of": {"carriers": "holes"}, "method": {"name": "Boltzmann equation at a constant relaxation time, on r²SCAN's bands with spin–orbit coupling and without rVV10", "program": "The DFT code and BoltzTraP2 26.3.1", "known_error": "In our only tests with gaps over 1 eV in r²SCAN, on three oxides and TiCoSb, whose gaps reach 2.2 eV, it fell short of all 14 measured coefficients, typically by a third. Our checks add no k-points between the lines that a note describes, so a value can occasionally be off by several times what they show, above all where many bands cross near an edge, as in a supercell."}, "notes": ["Each mass is that of one parabolic band with as many holes and the same conductivity or Seebeck coefficient.", "The values without an axis are for grains of all orientations side by side. In so low a symmetry the axes are the conductivity's principal ones, which are found anew at each doping and temperature.", "While one sign of carrier conducts, the coefficient depends on how the relaxation time changes with energy, and not on its length. The second set of values has scattering in proportion to the density of states, which in doped crystals missed measurements by more, nearly always falling short, and sometimes had the wrong sign.", "The highest power factor is sought among the dopings of 10¹⁷ to 10²¹ per cm³ that give the coefficient the carriers' own sign, and leave the Fermi level within 0.5 eV of the gap.", "Doping only moves the Fermi level in the static crystal's bands, which is crude at 10²¹ per cm³. Phonon drag and polarons are left out, and whether the crystal can be so doped or so heated isn't calculated.", "The remaining notes are on the crystal's structure and ground state.", "The gap in r²SCAN+rVV10 is typically 20 to 30% too narrow, by our tests.", "With spin–orbit coupling a gap in r²SCAN+rVV10 is usually too narrow, so it needn't be nearer the real one than the gap without."], "values": {"net_doping_per_cm3": [1e+18, 1e+19, 1e+20, 1e+21], "seebeck_coefficient_microvolt_per_K": {"300 K": [443, 256, 104, 27], "600 K": [552, 356, 175, 53], "900 K": [612, 415, 225, 77]}, "seebeck_coefficient_with_scattering_by_density_of_states_microvolt_per_K": {"300 K": [352, 174, 62, 3], "600 K": [473, 280, 115, 8], "900 K": [536, 340, 158, 19]}, "seebeck_coefficient_by_axis_microvolt_per_K": {"best conducting": {"300 K": [426, 242, 102, 28], "600 K": [545, 350, 174, 52], "900 K": [609, 412, 224, 83]}, "second": {"300 K": [453, 264, 105, 28], "600 K": [556, 359, 176, 56], "900 K": [615, 417, 227, 76]}, "third": {"300 K": [454, 264, 105, 26], "600 K": [556, 360, 176, 50], "900 K": [612, 415, 224, 73]}}, "conductivity_over_relaxation_time_1e18_per_ohm_m_s": {"300 K": [0.052, 0.51, 4.8, 35], "600 K": [0.047, 0.47, 4.5, 33], "900 K": [0.043, 0.43, 4.1, 31]}, "conductivity_over_relaxation_time_by_axis_1e18_per_ohm_m_s": {"best conducting": {"300 K": [0.06, 0.57, 4.8, 36], "600 K": [0.05, 0.49, 4.5, 34], "900 K": [0.044, 0.44, 4.2, 31]}, "second": {"300 K": [0.049, 0.49, 4.8, 34], "600 K": [0.046, 0.46, 4.5, 33], "900 K": [0.043, 0.43, 4.1, 31]}, "third": {"300 K": [0.048, 0.48, 4.8, 34], "600 K": [0.046, 0.46, 4.5, 32], "900 K": [0.043, 0.42, 4.1, 30]}}, "undoped_seebeck_coefficient_microvolt_per_K": {"900 K": -269}, "undoped_seebeck_coefficient_with_scattering_by_density_of_states_microvolt_per_K": {"900 K": -127}, "undoped_seebeck_coefficient_by_axis_microvolt_per_K": {"best conducting": {"900 K": -284}, "second": {"900 K": -288}, "third": {"900 K": -232}}, "undoped_conductivity_over_relaxation_time_1e18_per_ohm_m_s": {"900 K": 0.00034}, "undoped_conductivity_over_relaxation_time_by_axis_1e18_per_ohm_m_s": {"best conducting": {"900 K": 0.00035}, "second": {"900 K": 0.00034}, "third": {"900 K": 0.00032}}, "undoped_carriers_of_each_sign_per_cm3": {"900 K": 3000000000000000.0}, "fermi_level_below_the_valence_band_top_eV": {"300 K": [-0.06, 0.01, 0.11, 0.38], "600 K": [-0.19, -0.07, 0.08, 0.37], "900 K": [-0.34, -0.16, 0.04, 0.35]}, "conductivity_mass_in_electron_masses": {"300 K": [0.54, 0.55, 0.59, 0.81], "600 K": [0.59, 0.6, 0.63, 0.86], "900 K": [0.65, 0.66, 0.68, 0.92]}, "seebeck_mass_in_electron_masses": {"300 K": [0.67, 0.71, 0.81, 0.91], "600 K": [0.79, 0.8, 0.83, 0.89], "900 K": [0.84, 0.84, 0.86, 0.89]}, "highest_power_factor_over_relaxation_time_1e10_W_per_m_K2_s": {"300 K": 5.2, "600 K": 14, "900 K": 25}, "doping_at_that_power_factor_per_cm3": {"300 K": 7e+19, "600 K": 2e+20, "900 K": 3e+20}, "seebeck_coefficient_at_that_power_factor_microvolt_per_K": {"300 K": 123, "600 K": 135, "900 K": 148}, "gap_of_these_bands_eV": 1.61}, "structure": {"cell": {"a": 20.435, "b": 4.68, "c": 9.386, "beta": 103.44}, "sites": [["Ba", "4i", 0.3341, 0, 0.6683], ["Sr", "2a", 0, 0, 0], ["Ca", "2c", 0, 0, 0.5], ["Ca", "4i", 0.3332, 0, 0.1655], ["Te", "4i", 0.1607, 0, 0.5979], ["Te", "4i", 0.1691, 0, 0.0669], ["Te", "4i", 0.4941, 0, 0.2545]], "relaxed_in": "r²SCAN+rVV10", "starting_structure": "a calculated one from the Alexandria database"}, "ground_state": {"method": "r²SCAN+rVV10", "program": "dft", "energy_above_hull_meV_per_atom": 24, "magnetic_order": "none"}, "notes_on_the_results": {"notes": ["The bands have a gap of 1.61 eV, against a gap of 1.87 eV without spin–orbit coupling.", "Within 0.3 eV of their top, the valence bands have maxima at Γ (one valley) and at Γ (one valley, 0.04 eV lower).", "The sums count the calculated bands' states within 1.2 eV of the band edges, with BoltzTraP2's limit on the Fermi function's argument (fd._FD_XMAX) set to 60. For the second set, our script finds the mean squared velocity at each energy in bins of 0.005 meV, on up to eight randomly shifted k-meshes.", "BoltzTraP2 interpolated the bands from 1,468 k-points that symmetry leaves distinct, and misses further points near the edges by about 1 meV. The crystal's lattice planes lie up to 9.9 Å apart, so each k-point near a band edge was put on a line of 16 across the zone, at right angles to those planes. As a check, the sums were repeated with lines of half as many, and with a Fourier series that is smoother from one line to the next, each time with other random shifts. That changes the given tables of Seebeck coefficients and conductivities by 4% or less, with a coefficient's size taken as at least 86 μV/K and at most 500.", "The undoped values hang on the gap, and the coefficient above all on the assumption that electrons and holes have the same relaxation time. At 900 K they hold only for a perfect crystal, since a real one's defects can outnumber so few carriers. At 300 and 600 K so few carriers cross the gap that they aren't given."]}, "run_times": {"this_property": ["r²SCAN single point, 2 runs (12 atoms): 15 s (24 k-points) and 35 s (96 k-points) on 4 vCPUs (AMD EPYC).", "r²SCAN single point with band energies, 2 runs (12 atoms, 24 k-points): 14 s (bands at 54 k-points) and 16 s (bands at 74 k-points) on 16 vCPUs (AMD EPYC).", "r²SCAN single point with band energies (12 atoms, 24 k-points, bands at 11 k-points): 16 s on 4 vCPUs (AMD EPYC).", "r²SCAN+SOC single point with band energies, 4 runs (12 atoms, 24 k-points): from 24 s (bands at 33 k-points) to 3.4 min (bands at 127 k-points) on 16 vCPUs, summing to 7.2 min.", "r²SCAN+SOC single point with band energies, 5 runs (12 atoms, 24 k-points): from 3.2 min (bands at 215 k-points) to 5.9 min (bands at 214 k-points) on 16 vCPUs (Intel Xeon), summing to 23 min.", "BoltzTraP2, band interpolation and Boltzmann transport, 3 runs (12 atoms, 11 bands): from 14 s (742 irreducible k-points) to 26 s (1,468 irreducible k-points) on 4 vCPUs (AMD EPYC), summing to 60 s.", "BoltzTraP2, band interpolation and search for valleys (12 atoms, 11 bands, 402 irreducible k-points): 2 s on 4 vCPUs (Intel Xeon).", "Together these used 8.4 vCPU-hours."]}}